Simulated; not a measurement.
{"formula": "Pb(IO3)2", "space_group": "Pbcn", "property": "Bader charges", "method": {"name": "r²SCAN+rVV10, with Bader's analysis of the density", "program": "our DFT code", "known_error": "In our tests on over 100 crystals, our DFT code's and VASP's mean charges of an element differed by 0.01 e in the median, and by about 0.3 e at most, in perchlorates, where our DFT code's match a calculation with all the electrons."}, "notes": ["A Bader charge is not an oxidation state: in a salt it's usually smaller, and in an alloy it also counts how the atoms share the space.", "Our own script averages the atoms' charges, and gives any maximum of the density on a bond between two like atoms of a non-metal or metalloid to those atoms.", "The values leave out spin–orbit coupling.", "The remaining notes are on the crystal's structure and ground state.", "The gap in r²SCAN+rVV10 is typically 20 to 30% too narrow, by our tests.", "With spin–orbit coupling a gap in r²SCAN+rVV10 is usually too narrow, so it needn't be nearer the real one than the gap without."], "caution": "The crystal's structure or ground state is in some doubt; see the notes after the results.", "structure": {"cell": {"a": 16.692, "b": 5.52, "c": 6.013}, "sites": [["Pb", "4c", 0, 0.2464, 0.25], ["I", "8d", 0.1625, 0.2445, 0.7028], ["O", "8d", 0.0695, 0.1024, 0.6037], ["O", "8d", 0.113, 0.4057, 0.9312], ["O", "8d", 0.2087, 0.0059, 0.3538]], "relaxed_in": "r²SCAN+rVV10", "starting_structure": "a calculated one from the Materials Project"}, "values": {"mean_charges_e": {"Pb": 1.52, "I": 2.72, "O": -1.16}, "mean_basin_volumes_Å3": {"Pb": 21.2, "I": 15.2, "O": 14.5}}, "ground_state": {"method": "r²SCAN+rVV10", "program": "our DFT code", "energy_above_hull_meV_per_atom": 0, "magnetic_order": "none"}, "notes_on_the_results": {"notes": ["The remaining notes are on the crystal's structure and ground state.", "The ground state's band edges weren't searched for again with spin–orbit coupling, so its gap with that may be too wide."]}, "run_times": {"this_property": ["Our DFT code, r²SCAN+rVV10 single point with Bader charges (36 atoms, 72 k-points): 17 s on 16 vCPUs (AMD EPYC)."]}}